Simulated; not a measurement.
{"formula": "CaZn2Al3", "space_group": "P6/mmm", "property": "plasma frequency and Fermi velocity", "method": {"name": "r²SCAN", "program": "The DFT code and BoltzTraP2 26.3.1", "known_error": "In our tests on 28 metals, its plasma frequencies missed the measured ones by 13% in the median and were mostly too high, most of all in the magnets Fe and FeSn, at 1.7 and 2.6 times the measured."}, "notes": ["BoltzTraP2 interpolated the bands from 396 irreducible k-points. The sums over the Fermi surface are at 300 K, without spin–orbit coupling. The plasma frequency is Drude's, unscreened. All electrons are taken to have one mean free path λ, which isn't calculated. Correlations that make electrons heavier are left out."], "values": {"plasma_frequency_eV": 6.55, "rms_fermi_velocity_1e5_m_per_s": 8.75, "resistivity_times_mean_free_path_1e-16_ohm_m2": 10.5, "lowest_plasma_frequency_eV": 6.51, "highest_plasma_frequency_eV": 6.63, "resistivity_times_mean_free_path_along_best_axis_1e-16_ohm_m2": 10.4, "resistivity_times_mean_free_path_along_worst_axis_1e-16_ohm_m2": 10.5}, "structure": {"cell": {"a": 5.554, "c": 4.178}, "sites": [["Ca", "1a", 0, 0, 0], ["Zn", "2c", "1/3", "2/3", 0], ["Al", "3g", 0.5, 0, 0.5]], "relaxed_in": "r²SCAN", "starting_structure": "a calculated one from the Alexandria database"}, "ground_state": {"method": "r²SCAN", "program": "dft", "energy_above_hull_meV_per_atom": 63, "magnetic_order": "none"}, "notes_on_the_results": {"notes": ["The plasma frequency is 6.51 eV in the ab plane and 6.63 along c, with a root mean square of 6.55. On their own k-mesh, these sums have 0.40 states per eV and atom at the Fermi level.", "The resistivity times λ is 10.4 × 10⁻¹⁶ Ω m² in the ab plane and 10.5 along c, with a harmonic mean of 10.5."]}, "run_times": {"this_property": ["r²SCAN single point with band energies, 4 runs (6 atoms, 490 k-points): from 5 s (bands at 72 k-points) to 13 s (bands at 320 k-points) on 4 vCPUs (AMD EPYC), summing to 31 s.", "r²SCAN single point with band energies (6 atoms, 490 k-points, bands at 396 k-points): 11 s on 16 vCPUs (Intel Xeon).", "BoltzTraP2, band interpolation and Boltzmann transport, 3 runs (6 atoms, 5 bands): from 9 s (171 irreducible k-points) to 11 s (396 irreducible k-points) on 4 vCPUs (AMD EPYC), summing to 30 s.", "Together these used 7.0 vCPU-minutes."]}}